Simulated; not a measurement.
{"formula": "Ta3Au2", "space_group": "I4/mmm", "property": "relaxed structure and formation energy", "method": {"name": "r²SCAN", "program": "our DFT code", "known_error": "On alloys and other crystals with few anions or none in our tests, it missed measured formation enthalpies by 0.05 eV per atom and volumes by 1.5% on average. Its competing phases and elements may have used one too. Put on one zero, their energies agreed within 0.13 meV per atom in nine of ten, but about one magnetic run in fifty ended in another state."}, "notes": ["A learned potential took the relaxation's first steps, and DFT finished it. No distortion of lower symmetry was looked for, except any that an order of spins or orbitals brings, so the crystal may be unstable against one.", "The values with spin–orbit coupling rest on a further run, with no atom moved. All the others leave it out. In our tests on six compounds, our DFT code and VASP differed by 0.01 eV per atom on average in the coupling's effect on the formation energy.", "The hull is built from a list of measured and predicted phases of these elements, in the same method. Most of those were relaxed by a learned potential and then loosely by DFT, which in a few left the potential's cell as it was.", "In our tests the cohesive energies of 22 transition metals missed by 0.4 eV per atom on average, and a compound carries its elements' errors in proportion.", "The states at the Fermi level are averaged over about 0.1 eV.", "A label such as Ta1 counts that element's sites, in the structure's order.", "The formation energy is relative to bcc Ta and fcc Au.", "Our list of phases has no other structure of this formula, so none was compared."], "structure": {"cell": {"a": 3.38, "c": 15.369}, "sites": [["Ta", "2a", 0, 0, 0], ["Ta", "4e", 0, 0, 0.3983], ["Au", "4e", 0, 0, 0.1992]], "relaxed_in": "r²SCAN", "before_relaxation": {"source": "a calculated one from the Open Quantum Materials Database", "space_group": "I4/mmm", "cell": {"a": 3.396, "c": 15.457}, "sites": [["Ta", "2a", 0, 0, 0], ["Ta", "4e", 0, 0, 0.3997], ["Au", "4e", 0, 0, 0.1987]]}}, "values": {"formation_energy_eV_per_atom": -0.172, "energy_above_hull_meV_per_atom": 0, "cohesive_energy_eV_per_atom": 6.31, "band_gap_eV": 0.0, "states_at_fermi_level_per_eV_per_atom": 0.62, "unenhanced_sommerfeld_coefficient_mJ_per_K2_per_mol_of_atoms": 1.47, "density_g_per_cm3": 17.72, "volume_Å3_per_atom": 17.56, "magnetic_order": "none", "formation_energy_with_spin_orbit_eV_per_atom": -0.195, "band_gap_with_spin_orbit_eV": 0.0, "states_at_fermi_level_with_spin_orbit_per_eV_per_atom": 0.65, "dimensions_of_bonding": 3, "is_polar": false, "nearest_neighbours_Å": {"Ta–Au": 2.82, "Ta–Ta": 2.86}, "neighbours": {"Ta1": "12 Ta (8 at 2.86 and 4 at 3.38 Å) and 2 Au at 3.06 Å", "Ta2": "5 Au (4 at 2.82 and 1 at 3.06 Å) and 9 Ta (4 at 2.86, 1 at 3.13 and 4 at 3.38 Å)", "Au": "6 Ta (4 at 2.82 and 2 at 3.06 Å) and 4 Au at 2.86 Å"}, "lowest_mixture_of_other_formulas": [{"formula": "Ta2Au", "space_group": "Fmmm", "share_of_atoms": 0.6, "formation_energy_eV_per_atom": -0.114, "structure_is_from": "OQMD"}, {"formula": "TaAu", "space_group": "Cmme", "share_of_atoms": 0.4, "formation_energy_eV_per_atom": -0.11, "structure_is_from": "Alexandria"}], "energy_above_that_mixture_meV_per_atom": -59}, "notes_on_the_results": {"notes": ["The relaxed crystal is itself among the listed phases, one built by analogy with a form of Nb₃Au₂.", "No lower state came from starting with parallel spins."]}, "run_times": {"relaxation_and_ground_state": ["The learned potential PET-MAD, first guess at the structure, which DFT may not use (5 atoms): 13 s on 4 vCPUs (AMD EPYC).", "Our DFT code, r²SCAN single point, 5 runs (5 atoms): from 7 s (100 k-points, spin-polarised) to 10 s (512 k-points, spin-polarised, light settings) on 4 vCPUs (AMD EPYC), summing to 43 s.", "Our DFT code, r²SCAN relaxation (5 atoms, 512 k-points, 5 steps): 11 s on 4 vCPUs (AMD EPYC).", "Our DFT code, r²SCAN single point with band energies (5 atoms, 512 k-points, bands at 223 k-points): 15 s on 4 vCPUs (AMD EPYC).", "Our DFT code, r²SCAN single point with density of states (5 atoms, 243 k-points, 1,944-point k-mesh for the density of states): 11 s on 4 vCPUs (AMD EPYC).", "Our DFT code, r²SCAN+SOC single point with density of states (5 atoms, 243 k-points, 1,944-point k-mesh for the density of states): 14 s on 16 vCPUs (AMD EPYC).", "Together these used 9.9 vCPU-minutes."]}}